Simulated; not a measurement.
{"formula": "SrV4O10", "space_group": "P-1", "property": "effective masses", "method": {"name": "r²SCAN+U without spin–orbit coupling or phonons, as the bare bands' conductivity masses, averaged over each edge's carriers at 300 K", "program": "The DFT code and BoltzTraP2 26.3.1"}, "notes": ["A carrier's mass is the harmonic mean over directions.", "The distance to the next band is the least at one k-point, among the states within 0.1 eV of the edge.", "A density-of-states mass is that of one band with both spins which would hold as many carriers.", "The moments are held in their order, which a real crystal may have lost at 300 K. Another order, even of nearly the same energy, can halve or double a heavy mass.", "Values are capped at 50 mₑ. A heavier mass is only rough, and the interpolation's noise can make it far too light.", "These masses can depend strongly on the U, and with the same U two codes differed by a quarter in one of our tests. Real carriers in such a crystal may hop as small polarons, which are left out.", "Coordinates of k are in the reciprocal axes of the conventional cell.", "The remaining notes are on the crystal's structure and ground state.", "r²SCAN+U can choose the wrong magnetic order, or give one to a crystal that really has none.", "A U can give moments to a compound with one d electron that really has none, as it does the metal SrVO₃, and VO₂, whose ions really pair."], "caution": "Some of these results are doubtful; see the notes after them.", "values": {"electron_mass_mₑ": 12, "electron_masses_by_direction_mₑ": {"normal to the ac plane": 5.4, "along a": 15, "normal to the ab plane": "over 50"}, "electron_density_of_states_mass_mₑ": 9.8, "effective_density_of_conduction_states_at_300_K_per_cm3": 7.7e+20, "conduction_bottom_at": "near k = (−0.36, 0.14, 0.39)", "distance_to_the_next_conduction_band_of_its_spin_eV": 0.01, "distance_to_the_conduction_bottom_of_the_other_spin_eV": 0.18, "hole_mass_mₑ": 5.3, "hole_masses_by_direction_mₑ": {"at 17° from b": 2.5, "at 17° from the normal to the bc plane": 5.9, "normal to the ab plane": "over 50"}, "hole_density_of_states_mass_mₑ": 6.5, "effective_density_of_valence_states_at_300_K_per_cm3": 4.2e+20, "valence_top_at": "Γ", "distance_to_the_next_valence_band_of_its_spin_eV": 0.0, "distance_to_the_valence_top_of_the_other_spin_eV": 1.89}, "structure": {"cell": {"a": 6.156, "b": 7.34, "c": 8.948, "alpha": 89.87, "beta": 87.73, "gamma": 72.61}, "sites": [["Sr", "2i", 0.1813, 0.2065, 0.0157], ["V", "2i", 0.1188, 0.9655, 0.661], ["V", "2i", 0.1334, 0.471, 0.6604], ["V", "2i", 0.4579, 0.3808, 0.3394], ["V", "2i", 0.4737, 0.8871, 0.336], ["O", "2i", 0.0751, 0.4939, 0.8424], ["O", "2i", 0.0836, 0.9643, 0.8448], ["O", "2i", 0.1563, 0.9655, 0.397], ["O", "2i", 0.1743, 0.4531, 0.4094], ["O", "2i", 0.198, 0.1935, 0.646], ["O", "2i", 0.2044, 0.7052, 0.6292], ["O", "2i", 0.4344, 0.3631, 0.1625], ["O", "2i", 0.4506, 0.9186, 0.1544], ["O", "2i", 0.4697, 0.8777, 0.6019], ["O", "2i", 0.4703, 0.3875, 0.6326]], "relaxed_in": "r²SCAN+U (U = 1 eV on V)", "starting_structure": "a calculated one from the Materials Project"}, "ground_state": {"method": "r²SCAN+U", "program": "dft", "energy_above_hull_meV_per_atom": 0, "magnetic_order": "ferromagnetic", "kind_of_order_is_decided_in_this_method": false}, "notes_on_the_results": {"notes": ["Electrons, whose edge lies at a point near k = (−0.36, 0.14, 0.39): 5.41 mₑ normal to the ac plane, 15.1 along a and 160 normal to the ab plane, with a harmonic mean of 11.6. Their density-of-states mass, that of one band with both spins which would hold as many carriers as all their valleys do, is 9.80 mₑ. At the edge's own wavevector, the next band of its spin lies 0.08 eV higher. Among the states within 0.1 eV of the edge, that vertical distance falls to about 0.01 eV. The other spin's edge lies about 0.18 eV higher.", "Holes, whose edge lies at Γ: 2.55 mₑ at 17° from b, 5.92 at 17° from the normal to the bc plane and 2300 normal to the ab plane, with a harmonic mean of 5.34. Their density-of-states mass, that of one band with both spins which would hold as many carriers as all their valleys do, is 6.51 mₑ. Two bands of one spin meet at the edge. The other spin's edge lies about 1.89 eV lower.", "The gap of these bands, 1.21 eV, is well under HSE06's, 2.52, but HSE06 can overstate the gaps of such compounds, so either may be the nearer.", "The remaining notes are on the crystal's structure and ground state.", "The magnetic order is undecided, since the lowest states are too close to rank with confidence."], "on_the_method": {"known_error": "We have no test on magnets or on bands as narrow as its electrons' and holes', whose masses depend strongly on the functional and the U, and whose real carriers often hop as small polarons."}}, "run_times": {"this_property": ["r²SCAN+U single point with band energies, 6 runs (30 atoms, 120 k-points, spin-polarised): from 93 s (bands at 1 k-point) to 5.8 min (bands at 320 k-points) on 16 vCPUs, summing to 22 min.", "BoltzTraP2, band interpolation and Boltzmann transport (30 atoms, 13 bands, 472 irreducible k-points): 6 s on 4 vCPUs (AMD EPYC).", "Together these used 5.9 vCPU-hours."]}}